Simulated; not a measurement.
{"formula": "C12H20Ge2O2", "space_group": "P2_1/c", "property": "relaxed structure and formation energy", "method": {"name": "r²SCAN+rVV10", "program": "dft", "known_error": "On molecular and organic crystals with hydrogen in our tests, none with a Hubbard U, it put 14 formation energies 0.1 eV per atom below their measured enthalpies, and made volumes 5% too small, on average. Its competing phases and elements may have used any of our builds. Put on one zero, their energies agreed within 0.13 meV per atom in nine of ten, but about one magnetic run in fifty ended in another state."}, "notes": ["The hull is built from a list of measured and predicted phases of these elements, in the same method. Most of those were relaxed by a learned potential and then loosely by DFT, which in a few left the potential's cell as it was.", "The formation energy leaves out zero-point energy, which matters with so much hydrogen.", "The cohesive energy is relative to free atoms, and not to free molecules.", "An organic compound can lie far above the hull and still keep, since its bonds change only over high barriers.", "The groups are judged by their atoms' distances, and leave out bonds to metals.", "A label such as H1 counts that element's sites, in the structure's order.", "Our list of phases has no other structure of this formula, so none was compared."], "caution": "Some of these results are doubtful; see the notes after them.", "values": {"formation_energy_eV_per_atom": -0.145, "energy_above_hull_meV_per_atom": 193, "cohesive_energy_eV_per_atom": 4.4, "band_gap_eV": 1.44, "gap_is_direct": false, "least_direct_gap_eV": 1.5, "density_g_per_cm3": 1.57, "volume_Å3_per_atom": 10.01, "magnetic_order": "none", "covalent_groups_of_non_metals_per_formula_unit": {"CH3": 6, "C6H2O2": 1}, "dimensions_of_bonding": 0, "is_polar": false, "nearest_neighbours_Å": {"H–C": 1.09, "C–O": 1.23, "C–C": 1.35, "Ge–C": 1.95}, "neighbours": {"Ge": "4 C (3 at 1.95 and 1 at 1.97 Å) [GeC₄ tetrahedron, angles 106 to 112°]", "H1, H2, H3, H4, H5, H6, H7, H8, H9 and H10": "1 C at 1.09 Å", "C1": "2 C at 1.35 and 1.48 Å (118° apart) and 1 Ge at 1.97 Å", "C2, C4 and C6": "3 H at 1.09 Å and 1 Ge at 1.95 Å", "C3": "1 H at 1.09 Å and 2 C at 1.35 and 1.47 Å (C–C–C 122°)", "C5": "1 O at 1.23 Å and 2 C at 1.47 and 1.48 Å", "O": "1 C at 1.23 Å"}, "lowest_mixture_of_other_formulas": [{"formula": "CH4", "space_group": "I-43m", "share_of_atoms": 0.694, "formation_energy_eV_per_atom": -0.258, "structure_is_from": "the Materials Project"}, {"formula": "C", "share_of_atoms": 0.194}, {"formula": "GeO2", "space_group": "P4_2/mnm", "share_of_atoms": 0.083, "formation_energy_eV_per_atom": -1.903, "structure_is_from": "the Materials Project"}, {"formula": "Ge", "share_of_atoms": 0.028}], "energy_above_that_mixture_meV_per_atom": 193}, "structure": {"cell": {"a": 6.681, "b": 10.928, "c": 11.616, "beta": 121.83}, "sites": [["Ge", "4e", 0.1787, 0.2185, 0.2466], ["H", "4e", -0.0187, 0.7271, 0.605], ["H", "4e", 0.032, 0.0955, 0.5914], ["H", "4e", 0.1066, 0.6347, 0.1912], ["H", "4e", 0.2136, 0.7247, 0.7773], ["H", "4e", 0.2776, 0.5647, 0.4276], ["H", "4e", 0.2877, 0.0586, 0.7504], ["H", "4e", 0.3151, 0.1409, 0.6278], ["H", "4e", 0.479, 0.0726, 0.4246], ["H", "4e", 0.38, 0.6823, 0.1214], ["H", "4e", 0.521, 0.2242, 0.4887], ["C", "4e", 0.0659, 0.0925, 0.105], ["C", "4e", 0.0554, 0.7267, 0.2022], ["C", "4e", 0.1489, 0.5408, 0.4542], ["C", "4e", 0.2056, 0.1277, 0.6708], ["C", "4e", 0.2253, 0.0545, 0.0591], ["C", "4e", 0.4826, 0.1689, 0.4012], ["O", "4e", 0.4183, 0.1043, 0.106]], "relaxed_in": "r²SCAN+rVV10", "before_relaxation": {"source": "a measured one from the Crystallography Open Database", "space_group": "P2_1/c", "cell": {"a": 6.736, "b": 10.819, "c": 11.873, "beta": 119.24}, "sites": [["Ge", "4e", 0.1557, 0.2234, 0.2322], ["H", "4e", 0.0441, 0.6916, 0.6604], ["H", "4e", 0.0746, 0.0993, 0.5896], ["H", "4e", 0.1241, 0.6686, 0.2018], ["H", "4e", 0.225, 0.7233, 0.807], ["H", "4e", 0.2581, 0.5705, 0.4326], ["H", "4e", 0.266, 0.062, 0.7322], ["H", "4e", 0.3325, 0.1417, 0.642], ["H", "4e", 0.3955, 0.0842, 0.409], ["H", "4e", 0.4486, 0.6589, 0.1348], ["H", "4e", 0.4664, 0.2241, 0.4551], ["C", "4e", 0.0554, 0.0955, 0.0985], ["C", "4e", 0.0896, 0.7472, 0.2295], ["C", "4e", 0.1508, 0.5436, 0.4574], ["C", "4e", 0.2144, 0.1265, 0.6658], ["C", "4e", 0.2183, 0.054, 0.0565], ["C", "4e", 0.4255, 0.1655, 0.3841], ["O", "4e", 0.4068, 0.1019, 0.1018]]}}, "measured": ["Measured at 123 K: a = 6.736 Å, b = 10.819 Å, c = 11.873 Å and β = 119.24° (Tsutsui and Sakamoto, Organometallics, 2004; COD 4062609). The relaxed volume is 4.6% smaller. In the measured cell, the relaxed fractional coordinates put the farthest atom 0.70 Å from its measured place."], "notes_on_the_results": {"notes": ["DFT reaches this structure both by itself and after a learned potential has taken the relaxation's first steps. No distortion of lower symmetry was looked for, except any that an order of spins or orbitals brings, so the crystal may be unstable against one.", "The strongest bonds, judged by their lengths, form separate Ge₂H₂₀C₁₂O₂ groups, and the shortest contact between those is H–H at 2.27 Å. Between atoms other than H it is C–O at 3.29 Å.", "The formation energy is relative to diamond Ge, H₂ molecules, graphite and O₂ molecules.", "No moments survive from a start with parallel spins.", "The band gap is indirect, from the zone-boundary point k = (0.5, 0, 0) to Γ. The least direct gap lies at the zone-boundary point k = (0.5, 0, 0). Here k is in the reciprocal axes of the conventional cell.", "In our tests on crystals of molecules, so narrow a gap in r²SCAN+rVV10 was typically 25 to 40% narrower than HSE06's, which may itself be too narrow."]}, "run_times": {"relaxation_and_ground_state": ["The learned potential PET-MAD, first guess at the structure, which DFT may not use (72 atoms): 56 s on 4 vCPUs (AMD EPYC).", "r²SCAN+rVV10 single point, 2 runs (72 atoms, spin-polarised): 10 s (12 k-points) and 10 s (16 k-points) on 16 vCPUs (AMD EPYC).", "r²SCAN+rVV10 relaxation, 5 runs (72 atoms): from 21 s (60 k-points, 2 steps) to 95 s (12 k-points, 17 steps) on 16 vCPUs, summing to 4.1 min.", "r²SCAN+rVV10 single point with band energies, 2 runs (72 atoms, 16 k-points): 10 s (bands at 10 k-points) and 59 s (bands at 51 k-points) on 16 vCPUs.", "Together these used 94 vCPU-minutes."]}}